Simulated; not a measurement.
{"formula": "InAlP2", "space_group": "P-4m2", "property": "point defect", "of": {"defect": "Ce on In's site"}, "method": {"name": "HSE06 supercell at one k-point, with the atoms relaxed from where r²SCAN left them after a search in PBEsol, and corrected for its size, with r²SCAN's changes of energy in a larger supercell of 96 atoms", "program": "VASP 6.6.1, with our DFT code for the band gap and the permittivities, and pydefect 0.10.1 for the correction", "known_error": "Levels of a 4f shell weren't checked against measurement, but in r²SCAN Eu's lay 1.1 and 2.9 eV nearer the valence band, in two crystals, than an empirical model of spectra puts them; those tests had no larger supercell and no relaxation in the hybrid."}, "notes": ["Only the nearest neighbours are listed, so longer bonds may be left out.", "The remaining notes are on the crystal's structure and ground state.", "The gap in r²SCAN is typically 20 to 30% too narrow, by our tests."], "caution": "The crystal's structure or ground state is in some doubt; see the notes after the results.", "values": {"host_band_gap_eV": 2.27, "stable_charges": [0], "transition_levels": []}, "structure": {"cell": {"a": 4.017, "c": 5.693}, "sites": [["In", "1a", 0, 0, 0], ["Al", "1c", 0.5, 0.5, 0.5], ["P", "2g", 0, 0.5, 0.2725]], "relaxed_in": "r²SCAN", "starting_structure": "a calculated one, made by putting other elements into a structure from the Materials Project or the Crystallography Open Database and relaxing it with the learned potential PET-OMat"}, "ground_state": {"method": "r²SCAN", "program": "our DFT code", "energy_above_hull_meV_per_atom": 14, "magnetic_order": "none"}, "notes_on_the_results": {"notes": ["Charges from +1 to −3 were calculated, in a supercell of 48 atoms whose images lie 10.6 Å apart. There, at one mean-value k-point, away from Γ, VASP relaxed 19 defect structures with PBEsol, and then, with r²SCAN, the best at each charge that the defect held. A relaxation stops, often at its first step in the second functional, once it is predicted to gain under 4 meV more in the first or 8 meV in the second, and that gain is counted. One that runs out of steps may have up to 50 meV left. The size correction (after Kumagai and Oba) uses a static permittivity of 10.9.", "VASP then relaxed the perfect cell and five of the defect's structures in HSE06, on the same lattice. The perfect cell's atoms hardly moved. The valence-band top is the perfect cell's highest level, moved by r²SCAN's step from its k-point to the true top, and the gap of 2.3 eV is HSE06's by our DFT code.", "With r²SCAN, VASP also relaxed the states that are stable or nearly so in a larger supercell, of 96 atoms whose images lie 13.9 Å apart, and corrected them likewise. That changed their energies by +0.05 eV at +1, +0.09 eV at 0 and +0.17 eV at −1. HSE06 wasn't run in that cell, and its energies at those charges are given the same changes.", "The defect is neutral at every Fermi level, with no level found in the gap. No positive state was found to be stable in the gap (though the crossing (+1/0) lies only 0.17 eV inside the valence band). No negative state was found to be stable in the gap.", "Counting from the valence-band top, the study from r²SCAN's energies, in the same gap, has (+1/0) at 0.40 eV.", "At a charge of 0, with one unpaired electron and 97% of the atoms' spin on one Ce, it has 4 P at 2.75 Å, where In had 4 P at 2.54 Å.", "In HSE06 some of the charge is in a band at a charge of −1 and −2, so those are left out.", "The defect's own relaxation in HSE06 gained 0.05 eV at +1, 0.00 eV at 0 and 0.02 eV at −3.", "Where Ce has a partly filled d or f shell, its levels are less sure, since its starting structures and spins are r²SCAN's, and a hybrid too can misplace such a shell. Spin–orbit coupling is left out, though it is strong in the f shell of Ce.", "The remaining notes are on the crystal's structure and ground state.", "Another structure of this formula, one from Alexandria in space group I-42d, lies 14 meV per atom below the crystal."]}, "run_times": {"this_property": ["Our DFT code, r²SCAN single point (4 atoms, 96 k-points): 8 s on 4 vCPUs (Intel Xeon Platinum 8259CL).", "Our DFT code, HSE06 single point with band energies (4 atoms, 108 k-points, bands at 2 k-points): 9 s on 16 vCPUs (AMD EPYC).", "Our DFT code, r²SCAN single point with band energies (4 atoms, 245 k-points, bands at 4 k-points): 7 s on 4 vCPUs (AMD EPYC 7R43).", "Our DFT code, r²SCAN DFPT Γ-point phonons, permittivity and Born charges with their ground state (4 atoms, 150 k-points, 700-point k-mesh for the density and further k-points of its own for the field's response): 51 s on 4 vCPUs (Intel Xeon).", "pydefect, finite-size charge corrections, 27 runs: 2 to 3 s each on 4 vCPUs, summing to 57 s.", "Its runs, timed or not, include those on the perfect crystal, and the semilocal search for the defect's structures."]}}